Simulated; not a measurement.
{"formula": "Sr3Mn2NbO9", "space_group": "P-3m1", "property": "orbital make-up of the electronic states", "method": {"name": "r²SCAN+U (U = 1.7 eV on Mn), with Löwdin's projections of the states", "program": "our DFT code", "known_error": "In our tests on eleven compounds of Cr to Ni, VASP's U, which acts on other orbitals than our DFT code's, gave the d states 1 to 9 points more of the valence edge, in one made the lowest empty state another band's, and moved the d states' centre up by up to 0.4 eV and the anion's p down by up to 0.6 in the five where those were compared, while another choice of orbitals often changes a share by 10 to 60% of itself."}, "notes": ["Our DFT code projects the states on free atoms' orbitals, made orthogonal by Löwdin's method, and our own script averages over energy, so counts and shares are approximate.", "A shell's centre is the mean energy of the middle 80% of its filled states, over all its element's atoms, and its marks are the means around their 10% and 90% points. Its count includes its share of the bonds, so a formally empty shell has one too.", "What a shell has below the lowest energy that is counted, as in the 2s bands of N, O and F, is left out, so its count can be short.", "Energies are from the valence-band top, and states are counted down to −12 eV. A shell may have gaps between its marks, so its centre is a mean and needn't be a level. Weight in a distant band can pull a mark far out, and the centre too.", "The U lowers the filled states of the shell that it acts on and raises the empty ones, so these figures depend on its size.", "The shares of the highest filled and the lowest empty state are means over any states that are degenerate with them. Those within 0.3 eV can differ, since a flatter band nearby can outweigh that state.", "The rest of the states lies in shells that aren't named, such as most elements' outer s, or in no orbital, as between the atoms. Most metals' empty p shells aren't projected on, so their neighbours' counts and shares take in part of that weight.", "The empty d shell of Sr is projected on for the shares, and not for the counts.", "The d shell of Sr is wide enough to take in part of the neighbours' states, so its weight in the filled states can be too high.", "The remaining notes are on the crystal's structure and ground state.", "In our tests on oxides, the gap in r²SCAN with a U missed measured ones by 0.5 eV on average, and was about as often too wide as too narrow.", "r²SCAN+U can choose the wrong magnetic order, or give one to a crystal that really has none."], "caution": "The crystal's structure or ground state is in some doubt; see the notes after the results.", "values": {"filled_shells": {"Mn 3d": {"electrons_per_atom": 4.8, "centre_eV": -4.6, "lower_mark_eV": -6.2, "upper_mark_eV": -1.6}, "Nb 4d": {"electrons_per_atom": 2.6, "centre_eV": -5.18, "lower_mark_eV": -6.5, "upper_mark_eV": -3.4}, "O 2p": {"electrons_per_atom": 5.1, "centre_eV": -3.52, "lower_mark_eV": -6.0, "upper_mark_eV": -1.7}}, "shares_within_0.3_eV_of_the_valence_band_top_percent": {"Mn 3d": 49, "O 2p": 43, "Nb 4d": 1, "the rest": 7}, "shares_within_0.3_eV_of_the_conduction_band_bottom_percent": {"Mn 3d": 59, "O 2p": 26, "Nb 4d": 6, "the rest": 9}, "shares_of_the_highest_filled_state_percent": {"O 2p": 47, "Mn 3d": 47, "the rest": 6}, "shares_of_the_lowest_empty_state_percent": {"Mn 3d": 68, "O 2p": 15, "Nb 4d": 7, "Sr 4d": 1, "the rest": 9}}, "structure": {"cell": {"a": 5.526, "c": 6.791}, "sites": [["Sr", "1a", 0, 0, 0], ["Sr", "2d", "1/3", "2/3", 0.3204], ["Mn", "2d", "1/3", "2/3", 0.8411], ["Nb", "1b", 0, 0, 0.5], ["O", "3e", 0.5, 0, 0], ["O", "6i", 0.1678, 0.8322, 0.6684]], "relaxed_in": "r²SCAN+U (U = 1.7 eV on Mn)", "starting_structure": "a calculated one from the Alexandria database"}, "ground_state": {"method": "r²SCAN+U", "program": "our DFT code", "energy_above_hull_meV_per_atom": 0, "magnetic_order": "antiferromagnetic"}, "notes_on_the_results": {"notes": ["The remaining notes are on the crystal's structure and ground state.", "In its magnetic order, a distortion strains the crystal by up to 2.5% and shifts atoms by up to 0.06 Å, which is averaged out in the structure that is given."]}, "run_times": {"this_property": ["Our DFT code, r²SCAN+U single point with density of states, 2 runs (30 atoms, 90 k-points, 480-point k-mesh for the density of states, spin-polarised): 86 to 91 s each on 16 vCPUs (AMD EPYC).", "Of these, the runs added for the analysis of the shells (methods run: r²SCAN+U) used 24 vCPU-minutes.", "Of these, the runs added for the analysis of the band edges (methods run: r²SCAN+U) used 23 vCPU-minutes.", "A calculation may also rest on runs that weren't added for it."]}}